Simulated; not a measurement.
{"formula": "Ca3HfZr2N6", "space_group": "C2/m", "property": "point defect", "of": {"defect": "Ca on Zr's site"}, "method": {"name": "HSE06 supercell at one k-point, with the atoms held where r²SCAN left them after a search in PBEsol, and corrected for its size", "program": "VASP 6.6.1, with our DFT code for the band gap and the permittivities, our DFT code for the step to the valence-band top, and pydefect 0.10.1 for the correction", "known_error": "This sort of defect wasn't checked systematically, but donors' levels deeper than 0.1 eV were 0.3 eV from measured ones on average, and anion vacancies' 0.5 eV. Any check of this hybrid's levels against measurement, here or in the notes, used r²SCAN's step from the supercell's highest filled level to the valence-band top. None was repeated with the hybrid's own step, which is used here. That step is calculated in our DFT code, and is taken to be the same in VASP."}, "notes": ["Charges from 0 to −2 were calculated, in a supercell of 72 atoms whose images lie 9.9 Å apart. There, at one mean-value k-point, away from Γ, VASP relaxed eight defect structures with PBEsol, and then, with r²SCAN, the best at each charge that the defect held. A relaxation stops, often at its first step in the second functional, once it is predicted to gain under 4 meV more in the first or 8 meV in the second, and that gain is counted. One that runs out of steps may have up to 50 meV left. The size correction (after Kumagai and Oba) uses a static permittivity of 29 to 93 by axis.", "Only the nearest neighbours are listed, so longer bonds may be left out."], "caution": "Some of these results are doubtful; see the notes after them.", "values": {"host_band_gap_eV": 1.41, "stable_charges": [0, -1, -2], "further_charges_may_be_stable": true, "transition_levels": [{"charges": "0/-1", "above_valence_band_eV": null, "below_conduction_band_eV": null}, {"charges": "-1/-2", "above_valence_band_eV": null, "below_conduction_band_eV": null}]}, "structure": {"cell": {"a": 14.691, "b": 3.3, "c": 6.767, "beta": 105.31}, "sites": [["Ca", "2a", 0, 0, 0], ["Ca", "4i", 0.3335, 0, 0.6664], ["Hf", "2c", 0, 0, 0.5], ["Zr", "4i", 0.3337, 0, 0.1672], ["N", "4i", 0.1578, 0, 0.6016], ["N", "4i", 0.1744, 0, 0.0638], ["N", "4i", 0.4927, 0, 0.2718]], "relaxed_in": "r²SCAN", "starting_structure": "a calculated one from the Alexandria database"}, "ground_state": {"method": "r²SCAN", "program": "our DFT code", "energy_above_hull_meV_per_atom": 1, "magnetic_order": "none"}, "notes_on_the_results": {"notes": ["VASP then ran HSE06 on three of the defect's structures and on the perfect cell, with the atoms held. Those are the states that were stable in r²SCAN or might become so, and the hybrid hasn't tested any other charge. The valence-band top is the perfect cell's highest level, moved by HSE06's own step from its k-point to the true top, and the gap of 1.4 eV is HSE06's by our DFT code. These values leave out spin–orbit coupling, which narrows the ground state's gap by 0.02 eV. The step from the perfect cell's highest filled level to the valence-band top is 0.44 eV, by two HSE06 runs in our DFT code on r²SCAN's structures: the perfect supercell at its one k-point, and the crystal's own cell on a k-mesh. Having only one k-point shifts that level, usually downwards through the exact exchange, and counting the step from it cancels that error.", "A carrier is widely spread in the hybrid. In so small a cell its exchange with itself and the size correction then make its level too deep, so that isn't settled. In our tests such acceptors came out 0.15 to 0.35 eV deeper than measured.", "As the Fermi level rises through the gap, the defect's charge goes from 0 to −1, then −2. (0/−1) isn't settled: at a charge of 0, a further hole may well be held like the one before it, but this method can't show by how much. (−1/−2) isn't settled, and came out 0.06 eV above the valence-band top and 1.35 eV below the conduction-band bottom. It isn't known whether the defect can turn positive.", "Counting from the valence-band top, the study from r²SCAN's energies, in the same gap, has (0/−1) shallow, under 0.01 eV from the valence-band top by a hydrogen-like model; (−1/−2) shallow, under 0.01 eV from the valence-band top by a hydrogen-like model. That study's figures are by VASP.", "At a charge of −2, it has 6 N at 2.40 Å, where Zr had 6 N at 2.26 Å. At a charge of −1, with one unpaired electron, it has 6 N at 2.40 Å, where Zr had 6 N at 2.26 Å.", "At a charge of −1 a carrier has a wide orbital, which in so small a cell gains up to 0.14 eV too much by exchange with itself, so it may be bound that much less.", "These further numbers aren't settled. By HSE06's own states, at 0, −1 and −2, (0/−1) lies 0.22 eV inside the valence band. The energy of so spread a hole depends on the cell. At its one k-point, the perfect crystal's highest filled level lies 0.44 eV below the valence-band top, and the hole gains up to 0.14 eV by exchange with itself.", "The remaining notes are on the crystal's structure and ground state.", "At its size, the gap in r²SCAN is typically 20 to 40% too narrow, by our tests, and can be under half the real one."]}, "run_times": {"this_property": ["Our DFT code, r²SCAN single point (12 atoms, 64 k-points): 11 s on 4 vCPUs (AMD EPYC).", "Our DFT code, HSE06 single point with band energies (12 atoms, 96 k-points, bands at 2 k-points): 52 min on 16 vCPUs (AMD EPYC).", "Our DFT code, r²SCAN single point with band energies (12 atoms, 135 k-points, bands at 4 k-points): 20 s on 4 vCPUs (Intel Xeon).", "Our DFT code, r²SCAN DFPT Γ-point phonons, permittivity and Born charges with their ground state (12 atoms, 160 k-points, further k-points of its own for the field's response): 89 s on 16 vCPUs (AMD EPYC).", "pydefect, finite-size charge corrections, 10 runs: 2 to 3 s each on 4 vCPUs, summing to 25 s.", "Our DFT code, HSE06 single point of the perfect supercell for the step to the valence-band top (72 atoms, 1 k-point): 50 s on 16 vCPUs (Intel Xeon).", "Our DFT code, HSE06 single point with band edges for the step to the valence-band top (12 atoms, 128 k-points): 50 s on 16 vCPUs (Intel Xeon).", "Its runs, timed or not, include those on the perfect crystal, and the semilocal search for the defect's structures."]}}